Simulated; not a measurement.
{"formula": "KTl2AcBr6", "space_group": "P2_1/c", "property": "relaxed structure and formation energy", "method": {"name": "r²SCAN+rVV10", "program": "our DFT code", "known_error": "On compounds with a large volume per atom in our tests, it missed measured formation enthalpies by 0.06 eV per atom and volumes by 1.7% on average."}, "notes": ["The values with spin–orbit coupling rest on a further run, with no atom moved. All the others leave it out. In our tests on six compounds, our DFT code and VASP differed by 0.01 eV per atom on average in the coupling's effect on the formation energy.", "The hull is built from a list of measured and predicted phases of these elements, in the same method. Most of those were relaxed by a learned potential and then loosely by DFT, which in a few left the potential's cell as it was.", "Without spin–orbit coupling, which lowers free atoms of Tl, Pb, Bi and Po, the cohesive energy is too high.", "A label such as Br1 counts that element's sites, in the structure's order.", "The formation energy is relative to bcc K, hcp Tl, fcc Ac and solid Br₂.", "Our list of phases has no other structure of this formula, so none was compared.", "Actinium has no stable isotope, so this crystal is radioactive.", "Without spin–orbit coupling, the gap in r²SCAN+rVV10 of a halide of Tl or Pb is typically about 10% too narrow.", "With spin–orbit coupling a gap in r²SCAN+rVV10 is usually too narrow, so it needn't be nearer the real one than the gap without."], "structure": {"cell": {"a": 7.681, "b": 8.649, "c": 13.063, "beta": 121.4}, "sites": [["K", "2a", 0, 0, 0], ["Tl", "4e", 0.1977, 0.0958, 0.7382], ["Ac", "2d", 0.5, 0, 0.5], ["Br", "4e", 0.1148, 0.1686, 0.444], ["Br", "4e", 0.2628, 0.6999, 0.4198], ["Br", "4e", 0.4151, 0.0656, 0.2503]], "relaxed_in": "r²SCAN+rVV10", "before_relaxation": {"source": "a calculated one from the Alexandria database", "space_group": "P2_1/c", "cell": {"a": 8.03, "b": 8.753, "c": 13.801, "beta": 122.51}, "sites": [["K", "2a", 0, 0, 0], ["Tl", "4e", 0.2016, 0.0727, 0.7236], ["Ac", "2d", 0.5, 0, 0.5], ["Br", "4e", 0.1371, 0.1721, 0.4558], ["Br", "4e", 0.2375, 0.7164, 0.4089], ["Br", "4e", 0.404, 0.0736, 0.2595]]}}, "values": {"formation_energy_eV_per_atom": -1.681, "energy_above_hull_meV_per_atom": 65, "cohesive_energy_eV_per_atom": 3.52, "band_gap_eV": 4.09, "gap_is_direct": false, "least_direct_gap_eV": 4.11, "density_g_per_cm3": 5.18, "volume_Å3_per_atom": 37.04, "magnetic_order": "none", "formation_energy_with_spin_orbit_eV_per_atom": -1.643, "band_gap_with_spin_orbit_eV": 3.69, "least_direct_gap_with_spin_orbit_eV": 3.78, "dimensions_of_bonding": 3, "is_polar": false, "nearest_neighbours_Å": {"Ac–Br": 3.03, "K–Br": 3.19, "Tl–Br": 3.22}, "neighbours": {"K": "6 Br (2 at 3.19, 2 at 3.21 and 2 at 3.22 Å) [KBr₆ octahedron, angles 80 to 100°]", "Tl": "7 Br at 3.22 to 3.68 Å [1 more Br at 4.32 Å]", "Ac": "6 Br at 3.03 Å [AcBr₆ octahedron]", "Br1": "1 Ac at 3.03 Å, 1 K at 3.19 Å and 3 Tl (1 at 3.27, 1 at 3.61 and 1 at 3.68 Å)", "Br2": "1 Ac at 3.03 Å, 1 K at 3.22 Å and 2 Tl at 3.34 and 3.51 Å", "Br3": "1 Ac at 3.03 Å, 1 K at 3.21 Å and 2 Tl at 3.22 and 3.33 Å"}, "lowest_mixture_of_other_formulas": [{"formula": "K2AcBr5", "space_group": "Pnma", "share_of_atoms": 0.4, "formation_energy_eV_per_atom": -2.205, "structure_is_by_analogy": true}, {"formula": "Tl2AcBr5", "space_group": "Pnma", "share_of_atoms": 0.4, "formation_energy_eV_per_atom": -1.684, "structure_is_from": "Alexandria"}, {"formula": "TlBr", "space_group": "Pm-3m", "share_of_atoms": 0.2, "formation_energy_eV_per_atom": -0.954, "structure_is_from": "the Materials Project"}], "energy_above_that_mixture_meV_per_atom": 65}, "notes_on_the_results": {"notes": ["DFT reaches this structure both by itself and after a learned potential has taken the relaxation's first steps. No distortion of lower symmetry was looked for, except any that an order of spins or orbitals brings, so the crystal may be unstable against one.", "Through its 7 Br, Tl shares edges with 3 Tl and 3 Ac, and corners with 4 Tl and 1 Ac. Through its 6 Br, Ac shares edges with 6 Tl, and corners with 2 Tl. That count leaves out K.", "No moments survive from a start with parallel spins.", "The band gap is indirect, from Γ to a point near k = (0.23, 0, 0.06). At their nearest, the two edges' k-points lie 0.24 Å⁻¹ apart. The least direct gap lies at Γ. Here k is in the reciprocal axes of the conventional cell."]}, "run_times": {"relaxation_and_ground_state": ["The learned potential PET-MAD, first guess at the structure, which DFT may not use (20 atoms): 11 s on 4 vCPUs (Intel Xeon).", "Our DFT code, r²SCAN+rVV10 single point, 2 runs (20 atoms, 12 k-points, spin-polarised): 37 to 63 s each on 16 vCPUs (Intel Xeon).", "Our DFT code, r²SCAN+rVV10 single point (20 atoms, 12 k-points): 58 s on 4 vCPUs (Intel Xeon).", "Our DFT code, r²SCAN+rVV10 relaxation, 4 runs (20 atoms): from 49 s (12 k-points, 3 steps) to 2.0 min (12 k-points, 13 steps) on 16 vCPUs (Intel Xeon), summing to 5.7 min.", "Our DFT code, r²SCAN+rVV10 single point with band energies, 2 runs (20 atoms, 12 k-points): 39 s (bands at 16 k-points) and 86 s (bands at 60 k-points) on 16 vCPUs (Intel Xeon).", "Our DFT code, r²SCAN+rVV10+SOC single point with band energies, 2 runs (20 atoms, 12 k-points): 6.0 min (bands at 12 k-points) and 52 min (with a search for the band edges over many further k-points) on 16 vCPUs (Intel Xeon).", "Together these used 18 vCPU-hours."]}}